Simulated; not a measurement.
{"formula": "C14H16N6O2", "space_group": "Cc", "property": "relaxed structure and formation energy", "method": {"name": "r²SCAN+rVV10", "program": "dft", "known_error": "On molecular and organic crystals with hydrogen in our tests, none with a Hubbard U, it put 14 formation energies 0.1 eV per atom below their measured enthalpies, and made volumes 5% too small, on average. Its competing phases and elements may have used any of our builds. Put on one zero, their energies agreed within 0.13 meV per atom in nine of ten, but about one magnetic run in fifty ended in another state."}, "notes": ["The hull is built from a list of measured and predicted phases of these elements, in the same method. Most of those were relaxed by a learned potential and then loosely by DFT, which in a few left the potential's cell as it was.", "The formation energy leaves out zero-point energy, which matters with so much hydrogen, and in our tests those of compounds rich in N–H bonds lay 0.06 to 0.19 eV per atom below their measured enthalpies.", "The cohesive energy is relative to free atoms, and not to free molecules.", "An organic compound can lie far above the hull and still keep, since its bonds change only over high barriers.", "The groups are judged by their atoms' distances, and leave out bonds to metals.", "A label such as C1 counts that element's sites, in the structure's order.", "The formation energy is relative to graphite, H₂ molecules, O₂ molecules and N₂ molecules.", "Our list of phases has no other structure of this formula, so none was compared.", "In a crystal of molecules, the gap in r²SCAN+rVV10 was typically 35 to 45% narrower than by G₀W₀ in our tests."], "values": {"formation_energy_eV_per_atom": -0.063, "energy_above_hull_meV_per_atom": 278, "cohesive_energy_eV_per_atom": 4.79, "band_gap_eV": 2.71, "gap_is_direct": true, "least_direct_gap_eV": 2.71, "density_g_per_cm3": 1.41, "volume_Å3_per_atom": 9.3, "magnetic_order": "none", "covalent_groups_of_non_metals_per_formula_unit": {"C14H16N6O2": 1}, "dimensions_of_bonding": 0, "is_polar": true, "nearest_neighbours_Å": {"H–N": 1.03, "H–O": 1.03, "C–H": 1.08, "C–O": 1.23, "C–N": 1.29}, "neighbours": {"C1, C6 and C12": "3 H at 1.09 Å and 1 C at 1.48 to 1.49 Å", "C2": "2 N at 1.29 and 1.41 Å and 1 C at 1.49 Å", "C3, C5, C10 and C13": "1 N at 1.29 to 1.36 Å and 2 C at 1.38 to 1.49 Å", "C4, C8, C9 and C11": "1 H at 1.08 Å and 2 C at 1.38 to 1.41 Å (C–C–C 106 to 119°)", "C7": "1 H at 1.09 Å, 1 N at 1.33 Å and 1 C at 1.39 Å (N–C–C 124°)", "C14": "1 O at 1.23 Å, 1 N at 1.36 Å and 1 C at 1.49 Å", "H1, H3, H4, H5, H6, H7, H8, H9, H10, H11, H12, H13, H15 and H16": "1 C at 1.08 to 1.09 Å", "H2": "1 O at 1.03 Å, facing 1 N at 1.57 Å (O–H···N 174°)", "H14": "1 N at 1.03 Å, facing 1 O at 1.92 Å (N–H···O 176°)", "O1": "1 H at 1.03 Å and 1 N at 1.34 Å", "O2": "1 C at 1.23 Å", "N1": "1 C at 1.29 Å and 1 O at 1.34 Å (C–N–O 115°)", "N2": "2 C at 1.36 and 1.41 Å and 1 N at 1.37 Å", "N3 and N5": "1 C at 1.29 to 1.33 Å and 1 N at 1.36 to 1.37 Å (C–N–N 106 to 119°)", "N4": "2 C at 1.33 and 1.34 Å (118° apart)", "N6": "1 H at 1.03 Å, 1 N at 1.36 Å and 1 C at 1.36 Å (N–N–C 116°)"}, "lowest_mixture_of_other_formulas": [{"formula": "C", "share_of_atoms": 0.329}, {"formula": "NH3", "space_group": "P2_13", "share_of_atoms": 0.316, "formation_energy_eV_per_atom": -0.365, "structure_is_from": "the Materials Project"}, {"formula": "NH4CH2O2N", "space_group": "Ibam", "share_of_atoms": 0.289, "formation_energy_eV_per_atom": -0.731, "structure_is_from": "the Materials Project"}, {"formula": "C3H6N6", "space_group": "P2_1/c", "share_of_atoms": 0.066, "formation_energy_eV_per_atom": -0.23}], "energy_above_that_mixture_meV_per_atom": 278}, "structure": {"cell": {"a": 24.484, "b": 7.435, "c": 8.117, "beta": 106.93}, "sites": [["C", "4a", 0, 0.0245, 0], ["C", "4a", 0.0283, 0.3751, 0.4935], ["C", "4a", 0.0513, 0.0508, 0.4638], ["C", "4a", 0.0963, 0.0315, 0.9232], ["C", "4a", 0.1321, 0.1082, 0.3994], ["C", "4a", 0.1868, 0.0997, 0.3554], ["C", "4a", 0.223, 0.3546, 0.9754], ["C", "4a", 0.2291, 0.3369, 0.8114], ["C", "4a", 0.2808, 0.2728, 0.7967], ["C", "4a", 0.3131, 0.247, 0.1043], ["C", "4a", 0.3234, 0.2271, 0.9443], ["C", "4a", 0.3513, 0.2652, 0.4339], ["C", "4a", 0.3565, 0.1961, 0.2666], ["C", "4a", 0.4724, 0.0978, 0.862], ["H", "4a", 0.0097, 0.1546, 0.0633], ["H", "4a", 0.1064, 0.4363, 0.3058], ["H", "4a", 0.1022, 0.1742, 0.9117], ["H", "4a", 0.1824, 0.0179, 0.2408], ["H", "4a", 0.1835, 0.4051, 0.9932], ["H", "4a", 0.201, 0.2336, 0.3314], ["H", "4a", 0.1941, 0.3715, 0.6996], ["H", "4a", 0.2202, 0.038, 0.46], ["H", "4a", 0.2879, 0.26, 0.6716], ["H", "4a", 0.3092, 0.3239, 0.4136], ["H", "4a", 0.3591, 0.1581, 0.5301], ["H", "4a", 0.3645, 0.1784, 0.9385], ["H", "4a", 0.3833, 0.3692, 0.486], ["H", "4a", 0.4461, 0.1002, 0.5058], ["H", "4a", 0.4654, 0.459, 0.3802], ["H", "4a", 0.4845, 0.4364, 0.0843], ["O", "4a", 0.099, 0.4575, 0.7208], ["O", "4a", 0.459, 0.1951, 0.7344], ["N", "4a", 0.0469, 0.4923, 0.6132], ["N", "4a", 0.0616, 0.2303, 0.4651], ["N", "4a", 0.1109, 0.2673, 0.4253], ["N", "4a", 0.2637, 0.3121, 0.1191], ["N", "4a", 0.3958, 0.0897, 0.2469], ["N", "4a", 0.4392, 0.0408, 0.387]], "relaxed_in": "r²SCAN+rVV10", "before_relaxation": {"source": "a measured one from the Crystallography Open Database", "space_group": "Cc", "cell": {"a": 24.579, "b": 7.58, "c": 8.307, "beta": 107.34}, "sites": [["C", "4a", 0, 0.0168, 0], ["C", "4a", 0.0269, 0.3749, 0.4825], ["C", "4a", 0.051, 0.0557, 0.462], ["C", "4a", 0.0958, 0.0253, 0.9238], ["C", "4a", 0.1306, 0.1115, 0.3948], ["C", "4a", 0.1851, 0.1006, 0.3504], ["C", "4a", 0.2227, 0.3535, 0.9654], ["C", "4a", 0.2294, 0.3406, 0.8059], ["C", "4a", 0.2812, 0.2777, 0.793], ["C", "4a", 0.3122, 0.2447, 0.0939], ["C", "4a", 0.3231, 0.2291, 0.9383], ["C", "4a", 0.3502, 0.2592, 0.4183], ["C", "4a", 0.3553, 0.1913, 0.254], ["C", "4a", 0.4711, 0.0974, 0.8491], ["H", "4a", 0.0085, 0.1355, 0.0478], ["H", "4a", 0.1011, 0.4597, 0.2824], ["H", "4a", 0.102, 0.1485, 0.9182], ["H", "4a", 0.1801, 0.022, 0.2534], ["H", "4a", 0.1876, 0.3974, 0.9744], ["H", "4a", 0.1958, 0.2185, 0.322], ["H", "4a", 0.1996, 0.3738, 0.7085], ["H", "4a", 0.2153, 0.0541, 0.4468], ["H", "4a", 0.2876, 0.2682, 0.6861], ["H", "4a", 0.3112, 0.3006, 0.4026], ["H", "4a", 0.3591, 0.1643, 0.5022], ["H", "4a", 0.3588, 0.1858, 0.9327], ["H", "4a", 0.3769, 0.3572, 0.4576], ["H", "4a", 0.4458, 0.0847, 0.4723], ["H", "4a", 0.4681, 0.4772, 0.396], ["H", "4a", 0.4898, 0.4401, 0.0814], ["O", "4a", 0.0966, 0.453, 0.7105], ["O", "4a", 0.4588, 0.1902, 0.7234], ["N", "4a", 0.0441, 0.4894, 0.6001], ["N", "4a", 0.0604, 0.2321, 0.4572], ["N", "4a", 0.1092, 0.2685, 0.4149], ["N", "4a", 0.2629, 0.3079, 0.1077], ["N", "4a", 0.3942, 0.0872, 0.2345], ["N", "4a", 0.438, 0.0372, 0.3746]]}}, "measured": ["Measured at 100 K: a = 24.579 Å, b = 7.580 Å, c = 8.307 Å and β = 107.34° (Plutenko et al., Acta Crystallographica E, 2012; COD 2237011). The relaxed volume is 4.3% smaller. In the measured cell, the relaxed fractional coordinates put every atom but H within 0.09 Å of its measured place, and every H within 0.25 Å. A measured place of H is often rough, above all where it was found with X-rays, which hardly see H and put it too near the atom that it is bonded to."], "notes_on_the_results": {"notes": ["DFT reaches this structure both by itself and after a learned potential has taken the relaxation's first steps. No distortion of lower symmetry was looked for, except any that an order of spins or orbitals brings, so the crystal may be unstable against one.", "The strongest bonds, judged by their lengths, form separate C₁₄H₁₆O₂N₆ groups, and the shortest contact between those is H–N at 1.57 Å. Between atoms other than H it is O–N at 2.60 Å.", "No moments survive from a start with parallel spins.", "The band gap is direct, at Γ."]}, "run_times": {"relaxation_and_ground_state": ["The learned potential PET-MAD, first guess at the structure, which DFT may not use (76 atoms): 82 s on 4 vCPUs (AMD EPYC).", "r²SCAN+rVV10 single point, 2 runs (76 atoms, 15 k-points, spin-polarised): 14 to 18 s each on 16 vCPUs (AMD EPYC).", "r²SCAN+rVV10 relaxation, 3 runs (76 atoms): from 29 s (60 k-points, 2 steps) to 74 s (15 k-points, 15 steps) on 16 vCPUs, summing to 2.2 min.", "r²SCAN+rVV10 single point with band energies, 2 runs (76 atoms, 15 k-points): 20 s (bands at 5 k-points) and 83 s (bands at 51 k-points) on 16 vCPUs (Intel Xeon).", "Together these used 77 vCPU-minutes."]}}